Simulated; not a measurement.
{"what": "Modifying a surface, as before an etch: added O, on a rearranged form of bare C54-TiSi₂(001)", "coverage": "36 O atoms in the cell, which is 23.0 per nm², or 9/2 for each (1×1) cell of the unreconstructed face", "series": "The coverage changes, through 1, 6, 8, 12, 18, 24 and 36 in the cell.", "method": "Plane-wave PAW DFT in our DFT code, with a smooth cutoff centred on 570 eV, a Γ-centred 3×3 mesh, a dipole correction, and Gaussian smearing of 0.2 eV, extrapolated to zero. Slabs and gases were relaxed in r²SCAN+rVV10. RPBE and rev-vdW-DF2 are single points on the r²SCAN+rVV10 structures and lattice, and of those only rev-vdW-DF2 has dispersion. The cell keeps the untreated lattice, so a modified layer can be strained. Energies have no zero-point, thermal or spin–orbit terms, and none is a barrier. Each slab's energy had a search for lower electronic states, spin-polarised ones included. Each gas is the lowest of a few shapes, in each functional's own lowest spin, which needn't be the measured ground state.", "starting_surface": "Ti₃₂Si₆₄, over 156.7 Å². The slab was cut from the bulk crystal, with 4 atomic layers. The lowest 2 are held at the bulk's places. This four-layer slab takes a slight (2×1) distortion, which is calculated and not a measured one. All that, and any count in its name, describes the surface as it was first made. A further search with nothing added, on learned potentials and then in DFT, found a rearranged form, which is the start here. Its energy against the first, in eV a cell, is -1.05 in r²SCAN+rVV10, -0.67 in RPBE and -0.69 in rev-vdW-DF2. Back bonds broken: 12 Si–Ti and 5 Si–Si. New ones: 1 Ti–Ti, 6 Si–Si and 7 Si–Ti. Atoms other than H, N, O, S and halogens that lie over 1.2 Å from the first places that they best match: 5 Si (up to 3.8 Å; 1 lifted, by up to 1.5) and 2 Ti (up to 3.9 Å). Its top, from which heights count, lies 1.5 Å above the first form's. A real surface needn't have this form.", "search": "Basin hopping with short anneals, on the learned potentials PET-MAD-XS and PET-MAD-S (1.6), which have no spin, tried 12,396 structures, with the added atoms on the surface, in its bonds and beneath it. From the lowest, 200 more were tried on another learned potential. The lowest from a search that began on the surface as it was first made was a start and a candidate too. The lowest structures at a neighbouring coverage (after a further search) were also tried here, first on a learned potential. The surface's own atoms could move, but none was added or lost. A structure didn't count if a molecule had come off, if two like added atoms had bonded, if one lay among the held atoms, or if it stood over 6 Å above the starting top. DFT calculated 20 of them and relaxed 3, with PET-MAD-S choosing the optimiser's steps. DFT ranked them without spin, apart from the few that had a search for lower states, and then tried 16 of the others again with spin. The lowest in this cell needn't be the real surface's form, nor one that it can reach.", "known_errors": "This surface's values haven't been checked against measurements. On elemental metals, r²SCAN+rVV10 overbound 14 measured adatoms by a mean 12% of their bonds (0.41 eV), and RPBE erred by 5%. Against nine measured enthalpies of reactions among main-group gases, the bare electronic energies were off by a mean 2% (0.16 eV) in r²SCAN+rVV10, 8% in RPBE, 5% in rev-vdW-DF2 and 2% in HSE06. Against four of tungsten's fluorides, which also lack spin–orbit coupling, r²SCAN+rVV10 overbound by a mean 7% (0.9 eV). Removal energies haven't been checked against measurements, and aren't etch rates. They can jump by several eV between coverages, with how well the hole heals. Of about 1,600 whose remaining atoms another calculation also reached, a fifth were over 10% lower with the rest in its lowest known form. RPBE's removal energies can be far below the others'. In one test each on Si, TiN and HfO₂, relaxing the slabs in RPBE at its own volume raised them by 1, 5 and 19% (up to 0.65 eV), which closed under a fifth of that difference. A second search, twice as hard and from another seed, ended over 0.05 eV a cell above or below the first in 3 of 78 plain overlayers, and in 33 of 76 rebuilt layers. Those 33 differed by a median 3% of the mean reaction energy (0.04 eV), and four by over 10%. On the same structures and one k-point, VASP differed from our DFT code by a mean 0.7% in both 173 reaction energies (0.01 eV) and 100 removal energies (0.03 eV). Lower structures can still have been missed. A rebuilt layer's shift of levels depends on the structure that its search ended in, which all the methods share. In 76 such layers a second search moved it by a mean 22% (0.24 eV) in r²SCAN+rVV10, and by up to 2 eV, with a change of sign. It moved 78 plain overlayers' shifts by a mean 4%, and seven of those by 0.05 to 0.5 eV.", "lowest_structure_in_r²SCAN+rVV10": "Back bonds broken in the cell: 67. Added atoms that lie beneath a neighbour: 14. Atoms other than H, N, O, S and halogens that lie over 1.2 Å from the starting places that they best match: 12 Si (up to 4.4 Å; 6 lifted by over 1.5 Å, and at most 3.3) and 4 Ti (up to 5.4 Å; 3 lifted by over 1.5 Å, and at most 3.1). With so many moved, another matching of the atoms could give far fewer broken and new bonds. New bonds among the surface's own atoms: 2 Ti–Ti, 4 Si–Ti and 1 Si–Si.", "reaction_energies_eV (negative is downhill)": [{"reaction": "1/2 O₂(g) → O(surface)", "mean_from_the_starting_surface": {"r²SCAN+rVV10": -4.36, "RPBE": -3.68, "rev-vdW-DF2": -4.16}, "methods_on_its_sign": "they agree", "mean_from_24_to_36_in_the_cell": {"r²SCAN+rVV10": -4.46, "RPBE": -3.78, "rev-vdW-DF2": -4.23}}, {"reaction": "O(g) → O(surface)", "mean_from_the_starting_surface": {"r²SCAN+rVV10": -7.2, "RPBE": -6.57, "rev-vdW-DF2": -7.24}, "methods_on_its_sign": "they agree"}, {"reaction": "H₂O(g) → O(surface) + H₂(g)", "mean_from_the_starting_surface": {"r²SCAN+rVV10": -1.88, "RPBE": -1.32, "rev-vdW-DF2": -1.74}, "methods_on_its_sign": "they agree"}], "taking_off_an_atom": {"about": "The energy to take one atom of the surface into the gas, alone or with ligands from within 5 Å. PET-MAD-S ranked up to 12 unlike atoms that have enough within that reach, mostly with only their own and the nearest others, and DFT relaxed what the easiest of those left behind. That had no further search, so each value is an upper bound on its reaction's energy in this cell. A lone atom was taken from a modified site. Bonds and moves are net changes, since a like atom can drop into the hole. Only these products were tried.", "from_this_surface": [{"leaves_as": "Ti(g)", "its_unpaired_electrons_in_r²SCAN+rVV10": 4, "energy_eV": {"r²SCAN+rVV10": 7.77, "RPBE": 7.03, "rev-vdW-DF2": 8.05}, "methods_on_the_sign": "they agree", "bonds_cut": {"Ti–Ti": 2, "Si–Ti": 3, "Ti–O": 3}, "atoms_tried": 4, "largest_move_of_the_rest_Å": 0.28}, {"leaves_as": "TiO₂(g)", "its_unpaired_electrons_in_r²SCAN+rVV10": 0, "energy_eV": {"r²SCAN+rVV10": 10.13, "RPBE": 7.58, "rev-vdW-DF2": 8.93}, "methods_on_the_sign": "they agree", "bonds_cut": {"Si–Ti": 3, "Ti–O": 3, "Si–O": 2}, "net_bonds_gained_by_the_rest": {"Si–Si": 1, "Ti–O": 1, "Si–Ti": 1}, "its_ligands": "It had 2 of its 2 ligands already.", "atoms_tried": 4, "largest_move_of_the_rest_Å": 0.91}, {"leaves_as": "SiO(g)", "its_unpaired_electrons_in_r²SCAN+rVV10": 0, "energy_eV": {"r²SCAN+rVV10": 5.87, "RPBE": 4.15, "rev-vdW-DF2": 5.01}, "methods_on_the_sign": "they agree", "bonds_cut": {"Si–O": 4}, "net_bonds_gained_by_the_rest": {"Ti–O": 2, "Si–Si": 1, "Ti–Ti": 1, "Si–Ti": -3}, "its_ligands": "It had 1 of its 1 ligand already.", "atoms_tried": 12, "largest_move_of_the_rest_Å": 2.52}], "from_the_starting_surface": [{"leaves_as": "Ti(g)", "its_unpaired_electrons_in_r²SCAN+rVV10": 4, "energy_eV": {"r²SCAN+rVV10": 6.74, "RPBE": 6.46, "rev-vdW-DF2": 7.1}, "methods_on_the_sign": "they agree", "bonds_cut": {"Ti–Ti": 1, "Si–Ti": 6}, "atoms_tried": 8, "largest_move_of_the_rest_Å": 0.59}]}, "the_modified_layer": {"about": "All in r²SCAN+rVV10, as means over each group. For the surface's own atoms, two numbers are the values before and after the modification. Bonds are judged by distance. A back bond joins two of the starting surface's atoms, other than H and terminal groups, and counts as broken once it's 25% longer or another atom has gone into it. ICOHP (more negative for a stronger covalent bond, and not a bond energy) and the bond order ICOBI come from our DFT code's own, still provisional projection, and compare only between bonds of the same elements. Bader's charges are left out where their basins are in doubt. Löwdin's depend on the projection, and show only trends.", "added_atoms": [{"atoms": "12 O, bonded to 2 Si", "height_over_those_Å": 0.3, "Bader_charge_e": -1.68, "Löwdin_charge_e": -0.82, "O–Si": {"length_Å": 1.618, "ICOHP_eV": -8.96, "ICOBI": 0.75}}, {"atoms": "9 O, bonded to 1 Si and 2 Ti, with at least one of those over 0.6 Å above it", "height_over_those_Å": 0.24, "Bader_charge_e": -1.52, "Löwdin_charge_e": -0.78, "O–Si": {"length_Å": 1.655, "range_Å": [1.63, 1.76], "ICOHP_eV": -8.73, "ICOBI": 0.72}, "O–Ti": {"length_Å": 2.042, "range_Å": [1.84, 2.16], "ICOHP_eV": -3.24, "ICOBI": 0.45}}, {"atoms": "9 O, bonded to 1 Si and 1 Ti", "height_over_those_Å": 0.78, "Bader_charge_e": -1.41, "Löwdin_charge_e": -0.73, "O–Ti": {"length_Å": 1.837, "range_Å": [1.81, 1.88], "ICOHP_eV": -5.56, "ICOBI": 0.91}, "O–Si": {"length_Å": 1.621, "ICOHP_eV": -9.55, "ICOBI": 0.8}}, {"atoms": "2 O, bonded to 2 Si and 1 Ti, with at least one of those over 0.6 Å above it", "height_over_those_Å": -0.14, "Bader_charge_e": -1.66, "Löwdin_charge_e": -0.79, "O–Si": {"length_Å": 1.693, "range_Å": [1.66, 1.77], "ICOHP_eV": -7.48, "ICOBI": 0.62}, "O–Ti": {"length_Å": 2.184, "range_Å": [2.13, 2.24], "ICOHP_eV": -1.88, "ICOBI": 0.27}}, {"atoms": "2 O, bonded to 2 Si, with at least one of those over 0.6 Å above it", "height_over_those_Å": -0.47, "Bader_charge_e": -1.69, "Löwdin_charge_e": -0.81, "O–Si": {"length_Å": 1.636, "ICOHP_eV": -8.57, "ICOBI": 0.72}}, {"atoms": "1 O, bonded to 3 Ti, with at least one of those over 0.6 Å above it", "height_over_those_Å": 0.34, "Bader_charge_e": -1.23, "Löwdin_charge_e": -0.69, "O–Ti": {"length_Å": 1.953, "range_Å": [1.84, 2.08], "ICOHP_eV": -4.27, "ICOBI": 0.63}}, {"atoms": "1 O, bonded to 1 Si and 2 Ti", "height_over_those_Å": 0.73, "Bader_charge_e": -1.5, "Löwdin_charge_e": -0.79, "O–Si": {"length_Å": 1.618, "ICOHP_eV": -9.56, "ICOBI": 0.79}, "O–Ti": {"length_Å": 2.109, "range_Å": [1.91, 2.31], "ICOHP_eV": -2.99, "ICOBI": 0.43}}], "lowest_and_highest_added_atom_over_the_starting_top_Å": [-1.6, 2.53], "mean_distance_to_the_nearest_like_added_atom_Å": {"O": 2.56}, "the_surface's_atoms": [{"atoms": "1 Si, bonded to 1 O of the added atoms", "rise_Å": -0.11, "Bader_charge_e": [-0.91, null], "change_of_Löwdin_charge_e": 0.49, "back_bonds_an_atom": {"before": 6.0, "kept": 5.0, "broken": 1.0, "new": {"Ti": 1.0}}, "kept_back_bonds": {"to": "Si, Ti", "length_Å": [2.561, 2.673], "ICOHP_eV": [-2.72, -2.59], "ICOBI": [0.458, 0.432]}}, {"atoms": "2 Si, bonded to 3 O of the added atoms", "rise_Å": 0.64, "Bader_charge_e": [-0.46, 2.08], "change_of_Löwdin_charge_e": 1.44, "back_bonds_an_atom": {"before": 3.5, "kept": 1.5, "broken": 2.0, "new": {"Ti": 0.5}}, "kept_back_bonds": {"to": "Si, Ti", "length_Å": [2.421, 2.608], "ICOHP_eV": [-3.95, -3.19], "ICOBI": [0.639, 0.488]}}, {"atoms": "5 Si, bonded to 4 O of the added atoms", "rise_Å": 1.03, "Bader_charge_e": [-0.52, 3.35], "change_of_Löwdin_charge_e": 1.97, "back_bonds_an_atom": {"before": 5.8, "kept": 0.0, "broken": 5.8, "new": {"Ti": 0.2}}}, {"atoms": "6 lifted Si, bonded to 4 O of the added atoms", "rise_Å": 2.3, "Bader_charge_e": [-0.68, 3.33], "change_of_Löwdin_charge_e": 2.05, "back_bonds_an_atom": {"before": 5.7, "kept": 0.2, "broken": 5.5}, "kept_back_bonds": {"to": "Ti", "length_Å": [2.698, 2.583], "ICOHP_eV": [-1.65, -0.47], "ICOBI": [0.341, 0.056]}}, {"atoms": "5 Ti, bonded to 1 O of the added atoms", "rise_Å": 0.12, "Bader_charge_e": [1.26, 1.41], "change_of_Löwdin_charge_e": 0.19, "back_bonds_an_atom": {"before": 9.6, "kept": 7.8, "broken": 1.8, "new": {"Ti": 0.6, "Si": 0.6}}, "kept_back_bonds": {"to": "Si, Ti", "length_Å": [2.708, 2.746], "ICOHP_eV": [-1.55, -1.52], "ICOBI": [0.29, 0.309]}}, {"atoms": "3 Ti, bonded to 3 O of the added atoms", "rise_Å": 0.06, "Bader_charge_e": [1.23, 1.66], "change_of_Löwdin_charge_e": 0.34, "back_bonds_an_atom": {"before": 6.7, "kept": 3.3, "broken": 3.3, "new": {"Ti": 1.0, "Si": 0.3}}, "kept_back_bonds": {"to": "Si, Ti", "length_Å": [2.63, 2.644], "ICOHP_eV": [-1.8, -2.08], "ICOBI": [0.396, 0.464]}}, {"atoms": "2 Ti, bonded to 4 O of the added atoms", "rise_Å": 0.5, "Bader_charge_e": [1.21, 1.73], "change_of_Löwdin_charge_e": 0.44, "back_bonds_an_atom": {"before": 7.5, "kept": 3.0, "broken": 4.5, "new": {"Si": 0.5, "Ti": 1.0}}, "kept_back_bonds": {"to": "Si, Ti", "length_Å": [2.624, 2.699], "ICOHP_eV": [-1.87, -2.0], "ICOBI": [0.417, 0.446]}}, {"atoms": "3 lifted Ti, bonded to 4 O of the added atoms", "rise_Å": 2.76, "Bader_charge_e": [1.29, 2.24], "change_of_Löwdin_charge_e": 0.85, "back_bonds_an_atom": {"before": 6.3, "kept": 0.3, "broken": 6.0, "new": {"Ti": 0.7, "Si": 0.3}}, "kept_back_bonds": {"to": "Si", "length_Å": [2.698, 2.583], "ICOHP_eV": [-1.65, -0.47], "ICOBI": [0.341, 0.056]}}], "broken_back_bonds_in_the_cell": 67}, "levels_eV": {"work_function_before_and_after": {"r²SCAN+rVV10": [4.5, 4.61], "RPBE": [4.3, 4.44], "rev-vdW-DF2": [4.58, 4.82]}, "its_change": {"r²SCAN+rVV10": 0.11, "RPBE": 0.14, "rev-vdW-DF2": 0.23}}, "other_structures": {"others_that_r²SCAN+rVV10_relaxed_to_within_0.01_to_0.2_eV_a_cell": 2}, "structure": {"about": "Relaxed in r²SCAN+rVV10, in Cartesian Å, and without its 48 deepest atoms.", "cell": [[12.547, 0.0, 0.0], [-1.763, 12.492, 0.0], [0.0, 0.0, 26.0]], "added": ["O 10.82 10.01 12.51", "O 8.53 11.65 12.20", "O 4.23 4.52 12.19", "O 0.33 7.98 12.15", "O 1.79 5.71 12.14", "O 6.98 2.78 11.87", "O 7.03 5.69 11.40", "O 8.65 9.16 11.29", "O -0.66 5.64 11.15", "O 6.04 9.19 11.13", "O 2.15 3.28 11.07", "O 3.43 8.17 10.95", "O 11.14 1.68 10.94", "O 0.62 10.97 10.92", "O 5.83 0.74 10.73", "O 8.47 0.67 10.62", "O 9.53 6.28 10.46", "O 10.03 11.26 10.32", "O 4.07 10.63 10.20", "O 1.88 0.95 10.00", "O 3.13 5.38 9.94", "O 1.06 7.00 9.87", "O -1.10 9.06 9.81", "O 5.56 3.93 9.77", "O 10.48 3.97 9.67", "O 7.46 7.60 9.59", "O 7.45 2.37 9.27", "O 0.24 2.85 9.24", "O 2.21 12.18 9.18", "O 7.83 5.01 9.00", "O 4.83 8.35 8.95", "O 11.43 6.20 8.53", "O 10.45 1.58 8.52", "O 2.74 3.05 8.47", "O -0.28 11.39 8.44", "O 4.78 12.42 8.38"], "others": ["Si 9.51 10.47 11.70", "Ti 5.92 4.26 11.55", "Ti -0.35 9.52 11.43", "Si 0.63 6.58 11.40", "Si 2.82 4.71 11.40", "Si 7.18 1.63 10.75", "Ti 10.30 0.10 10.61", "Si 4.60 9.13 10.39", "Si 7.41 9.12 10.22", "Si 7.96 6.17 10.14", "Si 10.85 5.52 9.91", "Si 1.77 2.52 9.68", "Si 0.67 11.98 9.64", "Si 3.77 12.09 9.61", "Si 11.24 2.56 9.58", "Ti 2.92 7.26 9.38", "Si 6.83 3.76 8.57", "Ti -0.17 7.97 8.51", "Ti 10.51 10.37 8.50", "Si 7.82 10.77 8.49", "Ti 4.16 4.57 8.39", "Ti 8.46 0.76 8.32", "Si 5.19 6.83 8.11", "Si 1.95 9.21 7.93", "Si 10.75 8.78 6.47", "Ti 0.06 10.91 6.45", "Ti 10.68 1.55 6.45", "Ti 2.67 3.10 6.42", "Ti 11.61 6.20 6.42", "Ti 6.31 0.05 6.39", "Si 5.35 2.63 6.37", "Si 1.84 5.73 6.36", "Si 7.98 2.26 6.33", "Ti 7.07 4.80 6.33", "Ti 3.55 7.84 6.30", "Ti 8.13 9.36 6.29", "Si 7.24 11.93 6.29", "Si 9.86 11.50 6.28", "Si 2.84 10.52 6.27", "Si 6.31 7.45 6.24", "Si 8.86 6.80 6.23", "Si 5.38 9.85 6.21", "Si 9.80 4.29 6.21", "Si -0.16 3.59 6.20", "Si 3.53 0.48 6.20", "Si 0.94 1.11 6.20", "Si 0.81 8.15 6.18", "Si 4.40 5.25 6.12"]}, "run_times": ["r²SCAN+rVV10 relaxation of the starting surface in our DFT code, with other functionals' single points, 2 runs (96 atoms): 1,681 to 2,673 s each on 16 vCPUs (AMD EPYC, Intel Xeon).", "r²SCAN+rVV10 relaxations of a gas in our DFT code, with other functionals' single points, 7 runs (1 to 3 atoms): 29 to 800 s each on 8 vCPUs (AMD EPYC).", "r²SCAN+rVV10 relaxations with the treatment undone, in our DFT code (96 atoms): 203 s on 32 vCPUs (AMD EPYC).", "r²SCAN+rVV10 relaxations of the surfaces that products leave behind, in our DFT code, with other functionals' single points, 2 runs (95 to 131 atoms): 4,772 to 10,673 s each on 32 vCPUs (Intel Xeon).", "basin hopping on the learned potentials PET-MAD-XS and PET-MAD-S (1.6), 4 runs (132 atoms): 1,912 to 5,728 s each on 16 vCPUs (AMD EPYC, Intel Xeon).", "random changes to structures, with no calculation: 9 s on 4 vCPUs (AMD EPYC).", "relaxations with a learned potential, and not DFT, 2 runs (132 atoms): 5 to 15 s each on one shared H100.", "r²SCAN+rVV10 relaxations of a coverage's candidates in our DFT code, with other functionals' single points, 2 runs (132 atoms): 11,241 to 12,518 s each on 32 vCPUs (Intel Xeon)."]}